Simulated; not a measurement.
{"title": "HF splitting its H–F bond, from starts over Sr and O, on hydroxylated tetragonal SrTiO₃(001), SrO-ended, with 3.3 OH that bridge two Sr and 3.3 lattice OH per nm²", "sort": "an etchant's dissociation", "process": "chemical etching, by neutral molecules or atoms in a vacuum, with no ions, light or solvent", "equation": "the surface + HF(g) → F (on 2 Sr) + H (on 1 OH)", "notation": "A star marks an atom that is bound to the rest of the solid, a dot a dangling bond, and (g) one molecule or atom in the gas.", "surface": "hydroxylated tetragonal SrTiO₃(001), SrO-ended, with 3.3 OH that bridge two Sr and 3.3 lattice OH per nm².", "molecules": ["HF, hydrogen fluoride"], "series": [{"series": "A molecule parts over two of the surface's atoms (the proton's relay: none; the surface: hydroxylated tetragonal SrTiO₃(001), SrO-ended, with 3.3 OH that bridge two Sr and 3.3 lattice OH per nm²; the atoms to which its halves are drawn: Sr and O)", "what_changes": "the etchant", "here": "HF"}, {"series": "A molecule parts over two of the surface's atoms (the etchant: HF; the proton's relay: none; the atoms to which its halves are drawn: a cation and O)", "what_changes": "the surface and its site", "here": "hydroxylated tetragonal SrTiO₃(001), SrO-ended, with 3.3 OH that bridge two Sr and 3.3 lattice OH per nm²; Sr and O"}], "method": {"slab": "The slab was cut from the bulk crystal, with 5 planes, of which the lowest 2 are held. Water was split on it, at places that were sought with the learned potential PET-MAD and ranked in r²SCAN+rVV10. Its back has the same ending, which is held too. For this record DFT relaxed all but the 52 held atoms of the slab's 120 (Sr₂₄Ti₁₆H₁₆O₆₄), in a periodic cell of 11.00 by 11.00 Å at 90° (1.21 nm²) that is 27.5 Å high.", "dft": "Plane-wave PAW DFT, with a cutoff of 570 eV (around which the plane waves fade out), a 2×2 mesh of k-points shifted from Γ by 0.5 and 0.5 of a step, Gaussian smearing of 0.01 eV and a dipole correction. Each gas is one molecule in a box, at the same cutoff. Structures were converged on r²SCAN+rVV10's own forces, to 0.03 eV/Å unless a doubt says otherwise, by our optimiser, in which a learned potential only chooses the next point. Each energy is then a single point with a search for lower electronic states, magnetic ones included. The values in HSE06-D3(BJ), rev-vdW-DF2, RPBE and ωB97M-V are such single points on r²SCAN+rVV10's structures, and not those methods' own minima or saddles. RPBE has no dispersion term, so can put a state that dispersion binds, as it does a large adsorbed molecule, far too high.", "search": "Paths were searched with the potential PET-MAD (PET-MAD-S 1.6, learned from r²SCAN without spin), with D3(BJ) added. From 2 choices of reacting atoms it relaxed 128 poses with the bonds half made, tried to climb from 5 of them to saddles, and drove the bonds from 16 other starts, and found 16 paths, repeats included. One of the lowest paths was then tried in DFT. A lower path, or another reaction altogether, may exist. Any barrier between the gas and the path's start wasn't searched for in DFT. Beside those counts, a second search from 24 new starts, with another learned potential, offered DFT no further path.", "zero_point_terms": "They are harmonic, from the vibrations of 12 atoms at and around the reacting bonds, with all the others held."}, "known_errors": ["This sort of step hasn't been checked against measurements. Where 17 saddles from the same search were set against experiments, mostly for small molecules on silicon and metals, r²SCAN+rVV10's energy from the gas was off by 0.38 eV on average (70% of their mean size), and too low in 16.", "In a random 44 steps with a whole barrier, a harder search from another seed moved that by a mean 0.04 eV (3%), and lowered no highest saddle by over 0.05 eV, but in two it found only a barrier 0.3 or 0.5 eV (5 or 48%) higher. Of eight with a partial or stray path, it lowered one by 1.05 eV (75% of those barriers' mean). Of 11 with no barrier, it gave a saddle in one. ", "Energies are electronic ones, extrapolated to no smearing, with no zero-point, thermal or entropy terms and no spin–orbit coupling. They hold for this slab and coverage, and the slab's size wasn't varied for this case."], "doubts": ["Some of these results are doubtful; see the notes after them."], "reacting_bonds": {"mechanism_searched": "The molecule's F is drawn towards Sr, but may end elsewhere. Its H is drawn towards O, but may end elsewhere.", "site_and_mechanism": "over two bonded atoms", "bonds_to_break": ["F121–H122"], "pairs_that_the_search_drew_together": ["Sr97–F121", "O95–H122"]}, "outcome": "No barrier was found along this path. DFT followed it downhill to the reacted state. It starts 0.25 eV below the reactants apart, with the gas's nearest atom 2.8 Å from one of the surface's.", "values": [{"quantity": "barrier from the path's start to its end", "definition": "No saddle was found, in r²SCAN+rVV10. The other methods didn't test that.", "eV": {"r²SCAN+rVV10": 0.0}}, {"quantity": "reaction energy", "definition": "The energy of the path's end less that of the reactants apart. It's negative where the step releases energy. The product is the minimum in which this path ends, and may not be the lowest.", "eV": {"r²SCAN+rVV10": -1.42, "HSE06-D3(BJ)": -1.33, "rev-vdW-DF2": -1.31, "RPBE": -1.08, "ωB97M-V": -1.36}, "agreement": "The slab's 4 methods with dispersion agree on the sign, and span 0.11 eV, or 8% of r²SCAN+rVV10's value. RPBE, without dispersion, has the same sign as r²SCAN+rVV10.", "zero_point_term_to_add_eV": {"r²SCAN+rVV10": 0.11}}, {"quantity": "reaction energy to the lowest product found", "definition": "The energy of the same bond's splitting, to the lowest product of a separate search over sites and conformers, which a learned potential proposed and DFT relaxed. No path to that product was calculated. This case's series take this value. Its route or site: over two bonded atoms. In it O95 is bonded to H122, Ti85, Sr102, Sr100, Sr97 and Sr104; F121 is bonded to Sr97 and Sr104; H122 is bonded to O95.", "eV": {"r²SCAN+rVV10": -1.93, "HSE06-D3(BJ)": -1.82, "rev-vdW-DF2": -1.74, "RPBE": -1.36, "ωB97M-V": -1.84}, "agreement": "The slab's 4 methods with dispersion agree on the sign, and span 0.19 eV, or 10% of r²SCAN+rVV10's value. RPBE, without dispersion, has the same sign as r²SCAN+rVV10."}], "states": {"about": "All of these are r²SCAN+rVV10's, unless a key names another method. An atom's number is its place in the cell, and a bonded neighbour is any atom within about 1.3 times the sum of the covalent radii, which at a saddle can be a mere contact. Energies count from the surface before the step, with any arriving gas far away. Stiff vibrations are the harmonic ones above 1300 cm⁻¹, of the atoms around the reacting bonds alone. A slab's gap and edges are those of the whole thin slab at its k-points, surface states and underside included, so they aren't the material's own. Those points omit Γ, so they can overstate even the slab's gap, and serve only to compare states. Where a molecule has no bound empty level, its LUMO is a state of its box. The dipole is the whole cell's, and is positive where its positive end is on top.", "in_order": [{"state": "the surface before the step", "is": "a minimum", "stiff_vibrations_per_cm": [2690, 2692, 2703], "bonded_neighbours_Å": {"O95": "Ti85 1.85, Sr102 2.55, Sr97 2.56, Sr104 2.83, Sr100 2.83", "Sr97": "8 O at 2.53 to 2.93"}, "bader_charges_e": {"O95": -1.31, "Sr97": 1.63}, "gap_eV": {"r²SCAN+rVV10": 2.67, "HSE06-D3(BJ)": 3.81}, "band_edges_from_the_vacuum_eV": {"r²SCAN+rVV10": {"highest_filled": -4.85, "lowest_empty": -2.18}, "HSE06-D3(BJ)": {"highest_filled": -5.55, "lowest_empty": -1.74}}, "dipole_e_Å": 0.0}, {"state": "the arriving gas", "is": "a molecule of HF", "lengths_Å": {"F121–H122": 0.92}, "stiff_vibrations_per_cm": [4095], "bonded_neighbours_Å": {"F121": "H122 0.92", "H122": "F121 0.92"}, "bader_charges_e": {"F121": -0.72, "H122": 0.72}, "homo_lumo_gap_eV": {"r²SCAN+rVV10": 9.73, "HSE06-D3(BJ)": 10.74}}, {"state": "the path's start", "is": "no minimum, but the point from which DFT's free relaxation began, as the potential's search placed it", "energy_eV": -0.25, "lengths_Å": {"F121–H122": 0.93, "Sr97–F121": 4.2, "O95–H122": 3.36}}, {"state": "the path's end", "is": "a minimum", "energy_eV": -1.42, "lengths_Å": {"F121–H122": 1.47, "Sr97–F121": 2.51, "O95–H122": 2.52}, "stiff_vibrations_per_cm": [1466, 2573, 2634, 2744, 3579], "bonded_neighbours_Å": {"O95": "Ti85 1.82, Sr102 2.47, Sr97 2.62, Sr100 2.70, Sr104 3.07", "Sr97": "F121 2.51, O113 2.54, O95 2.62, O105 2.67, O78 2.67, O93 2.69, O91 2.74, Sr103 4.40", "F121": "Sr104 2.44, Sr97 2.51", "H122": "O116 1.03"}, "bader_charges_e": {"O95": -1.28, "Sr97": 1.67, "F121": -0.84, "H122": 0.67, "sum over the atoms from the gas": -0.17}, "gap_eV": {"r²SCAN+rVV10": 2.63, "HSE06-D3(BJ)": 3.77}, "dipole_e_Å": -0.04, "other_bonds_since_the_reactants": "Sr104–F121 and O116–H122 formed, and O83–Sr97 and Sr104–O116 parted"}]}, "structures": {"about": "Positions in Å of the reacting groups and the atoms that hold them, with the vacuum along +z. The minima and saddles are r²SCAN+rVV10's. The slab is periodic in its plane, so two bonded atoms may be printed a cell apart.", "the path's start": "Ti85 10.98 0.03 14.44; O95 10.83 0.17 16.28; Sr97 8.28 -0.09 16.31; Sr100 13.65 0.05 16.31; Sr102 11.09 2.72 16.30; Sr104 10.95 -2.65 16.30; O116 12.51 -1.55 18.01; F121 9.99 0.21 20.14; H122 10.66 -0.18 19.62", "the path's end": "Ti85 10.99 0.03 14.44; O95 11.01 0.29 16.24; Sr97 8.49 -0.33 16.64; Sr100 13.70 0.12 16.20; Sr102 11.12 2.76 16.29; Sr104 10.90 -2.78 16.24; O116 12.58 -1.10 18.27; F121 10.14 -1.47 18.16; H122 11.55 -1.10 18.28"}, "notes_on_the_results": {"doubts": ["This slab is the plain cut of the crystal's low-temperature form, and leaves out any reconstruction of the real face. Its octahedra have turned to tilt mainly about an axis in the plane, unlike the bare slab's. Its indices are the cubic cell's."]}, "run_times": ["search for the step's paths with the learned potential PET-MAD and D3(BJ) (122 atoms): 1,252 s on 16 vCPUs (Intel Xeon).", "starts for a second search with the learned potential PET-MAD and D3(BJ) (122 atoms): 413 s on 8 vCPUs (AMD EPYC).", "searches for saddles and their ends with a learned potential, and not DFT (122 atoms): 36 s on one shared H100.", "r²SCAN+rVV10 relaxation, with the learned potential PET-MAD choosing the steps, 3 runs (120 to 122 atoms): 144 to 162 s each on 16 vCPUs (AMD EPYC 9755, Intel Xeon).", "r²SCAN+rVV10 single point, with a search for lower electronic states, 5 runs (120 to 122 atoms): 249 to 867 s each on 16 vCPUs (AMD EPYC 9R45, Intel Xeon).", "r²SCAN+rVV10 relaxation of a molecule in the DFT code, with the learned potential PET-MAD choosing the steps (2 atoms): 11 s on 8 vCPUs (AMD EPYC).", "r²SCAN+rVV10 single point of a molecule in the DFT code, with a search for lower electronic states (2 atoms): 17 s on 8 vCPUs (AMD EPYC).", "r²SCAN+rVV10 search for saddles and their ends in the DFT code, with the learned potential PET-MAD choosing the steps (122 atoms): 563 s on 16 vCPUs (Intel Xeon).", "search for the lowest product with the learned potential PET-MAD and D3(BJ) (122 atoms): 676 s on 16 vCPUs (AMD EPYC).", "rev-vdW-DF2 single point, with a search for lower electronic states, 3 runs (120 to 122 atoms): 169 to 398 s each on 16 vCPUs (AMD EPYC, Intel Xeon).", "RPBE single point, with a search for lower electronic states, 3 runs (120 to 122 atoms): 211 to 492 s each on 16 vCPUs (Intel Xeon, Intel Xeon Platinum 8488C).", "HSE06-D3(BJ) single point, with a search for lower electronic states, 3 runs (120 to 122 atoms): 1,671 to 5,777 s each on 16 vCPUs (AMD EPYC, Intel Xeon).", "a run of the DFT code that needed more memory, 3 runs (120 to 122 atoms): 1,149 to 3,175 s each on 16 vCPUs (Intel Xeon).", "ωB97M-V single point, with a search for lower electronic states, 3 runs (120 to 122 atoms): 80 to 95 s each on one H100.", "rev-vdW-DF2 single point of a molecule in the DFT code, with a search for lower electronic states (2 atoms): 9 s on 8 vCPUs (AMD EPYC).", "RPBE single point of a molecule in the DFT code, with a search for lower electronic states (2 atoms): 6 s on 8 vCPUs (AMD EPYC).", "HSE06-D3(BJ) single point of a molecule in the DFT code, with a search for lower electronic states (2 atoms): 12 s on 8 vCPUs (AMD EPYC).", "ωB97M-V single point of a molecule in the DFT code, with a search for lower electronic states (2 atoms): 30 s on 8 vCPUs (AMD EPYC).", "r²SCAN+rVV10 force constants by finite differences in the DFT code, 2 runs (120 to 122 atoms): 1,942 to 2,420 s each on 16 vCPUs (AMD EPYC 9755, Intel Xeon 6975P-C).", "r²SCAN+rVV10 force constants by finite differences in the DFT code (2 atoms): 25 s on 8 vCPUs (AMD EPYC)."]}